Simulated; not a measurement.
{"formula": "CrO3", "space_group": "Ama2", "property": "surface energy and band edges", "of": {"face": "(0 1 1)", "terminations": ["O, with CrO2 at 1.21 Å beneath it as cut", "O, with O at 0.97 Å and O at 1.24 Å beneath it as cut"]}, "method": {"name": "r²SCAN+rVV10 on a slab", "program": "dft"}, "notes": ["The cut breaks no bond between nearest neighbours.", "The slab's two sides differ, so its energy and stress are their means, and any pair of numbers is in the order of the terminations.", "The slab is bare and stoichiometric. A learned potential (PET-OMat) chose its cut.", "The remaining notes are on the crystal's structure and ground state.", "The gap in r²SCAN+rVV10 is typically 20 to 30% too narrow, by our tests."], "caution": "Some of these results are doubtful; see the notes after them.", "values": {"mean_surface_energy_J_per_m2": null, "ionisation_energy_eV": null, "electron_affinity_eV": null}, "structure": {"cell": {"a": 5.684, "b": 8.253, "c": 4.683}, "sites": [["Cr", "4b", 0.25, 0.1033, 0], ["O", "4a", 0, 0, 0.1158], ["O", "4b", 0.25, 0.1192, 0.6679], ["O", "4b", 0.25, 0.2778, 0.1313]], "relaxed_in": "r²SCAN+rVV10", "starting_structure": "a calculated one from the Materials Project", "slab": {"atoms": 40, "thickness_A": 20.4, "surface_cell": {"a": 4.74, "b": 5.68, "gamma": 90.0}}}, "ground_state": {"method": "r²SCAN+rVV10", "program": "dft", "energy_above_hull_meV_per_atom": 43, "magnetic_order": "none"}, "notes_on_the_results": {"notes": ["As cut, the slab has an electric field inside, from a polar cut or from charge that passes between its sides, and it wasn't relaxed. Another termination of this face needn't have one. Such a field tilts a slab's levels, and makes its energy depend on its thickness. So its figures are unreliable, and none is given as a value."], "on_the_method": {"known_error": "None applies, since it gives no value."}}, "run_times": {"this_property": ["The learned potential PET-OMat, first guess at the structure, which DFT may not use (8 atoms): 11 s on 4 vCPUs (AMD EPYC).", "The learned potential PET-OMat, screening and relaxations of candidate slabs, 5 runs (at most 128 atoms): from 91 s (1 face) to 7.4 min (12 faces) on 16 vCPUs (Intel Xeon), summing to 15 min.", "r²SCAN+rVV10 single point, 7 runs (cell with vacuum): from 11 s (48 atoms, 6 k-points) to 37 s (64 atoms, 15 k-points) on 16 vCPUs (AMD EPYC), summing to 3.1 min.", "r²SCAN+rVV10 single point, 7 runs: from 9 s (8 atoms, 132 k-points) to 36 s (24 atoms, 20 k-points, cell with vacuum) on 4 vCPUs (AMD EPYC), summing to 2.1 min.", "r²SCAN+rVV10 relaxation in a fixed cell, 4 runs (cell with vacuum): from 15 s (24 atoms, 12 k-points, 5 steps) to 50 s (64 atoms, 8 k-points, 7 steps) on 16 vCPUs (AMD EPYC), summing to 2.3 min.", "r²SCAN+rVV10 single point with band energies, 2 runs (cell with vacuum): 46 s (40 atoms, 20 k-points, bands at 28 k-points) and 86 s (64 atoms, 15 k-points, bands at 29 k-points) on 16 vCPUs (AMD EPYC).", "r²SCAN+rVV10 single point with band energies (8 atoms, 90 k-points, bands at 1 k-point): 9 s on 4 vCPUs (AMD EPYC).", "HSE06 single point with band energies (8 atoms, 90 k-points, bands at 2 k-points): 15 s on 16 vCPUs (AMD EPYC).", "HSE06 single point, 2 runs (cell with vacuum): 1.9 min (24 atoms, 9 k-points) and 19 min (48 atoms, 6 k-points) on 16 vCPUs (AMD EPYC).", "Together these used 12 vCPU-hours.", "These runs were for 5 cuts of its faces together."]}}